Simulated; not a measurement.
{"formula": "Ag2TiF7", "space_group": "C2/c", "property": "band gap and magnetic moments under pressure", "method": {"name": "r²SCAN, from cells of slightly less and more volume with the shape and atoms relaxed, at 0 K", "program": "dft", "known_error": "In our tests of r²SCAN on nine mostly stiff crystals without moments, the gap's dE/d ln V was on average 1.0 eV from the measured one and its dE/dP 7 meV per GPa, though a soft crystal's error per GPa can be many times that, and those tests say nothing of a magnet's slopes."}, "notes": ["The remaining notes are on the crystal's structure and ground state.", "r²SCAN can choose the wrong magnetic order, or give one to a crystal that really has none."], "caution": "Some of these results are doubtful; see the notes after them.", "values": {"gap_slope_with_pressure_meV_per_GPa": -2.5, "gap_slope_with_log_volume_eV": 0.1, "least_direct_gap_slope_with_log_volume_eV": 1.17, "log_moment_slope_with_log_volume": 0.16, "hydrostatic_bulk_modulus_GPa": 41.9}, "structure": {"cell": {"a": 11.533, "b": 6.445, "c": 9.754, "beta": 134.93}, "sites": [["Ag", "8f", 0.1551, 0.1816, 0.2146], ["Ti", "4e", 0, 0.6255, 0.25], ["F", "4e", 0, 0.2785, 0.25], ["F", "8f", 0.1224, 0.4496, 1.0074], ["F", "8f", 0.0481, 0.1473, 0.672], ["F", "8f", 0.2034, 0.467, 0.8342]], "relaxed_in": "r²SCAN", "starting_structure": "a calculated one from the Alexandria database"}, "ground_state": {"method": "r²SCAN", "program": "dft", "energy_above_hull_meV_per_atom": 33, "band_gap_eV": 0.5, "magnetic_order": "antiferromagnetic", "kind_of_order_is_decided_in_this_method": false}, "notes_on_the_results": {"notes": ["With 2% less and more volume (steps of 0.02 in ln V), and the shape and atoms relaxed, in the same magnetic order, the pressure changes by +0.92 and −0.75 GPa, which is a bulk modulus of 41.9 GPa. Each 1% of volume changes a by 0.13%, b by 0.21% and c by 0.21%, and the angles too.", "The r²SCAN gap changes by −2 meV when squeezed and by +2 meV when stretched, so dE/d ln V is 0.10 eV and dE/dP is −2.5 meV per GPa.", "The least direct gap changes by −23 meV when squeezed and by +24 meV when stretched, so its dE/d ln V is 1.17 eV and its dE/dP is −27.9 meV per GPa.", "The integral of the spin density's size, which is 0.10 μB per atom, changes by −0.30% when squeezed and by +0.35% when stretched, so d ln m/d ln V is 0.16.", "A slope of under 1 eV in the volume is within the method's error, so even its sign is unsure.", "The remaining notes are on the crystal's structure and ground state.", "The crystal's relaxation moved far from the starting structure.", "The magnetic order is undecided, since the lowest states are too close to rank with confidence.", "The gap depends on the order: in r²SCAN and on the same k-points, another state, with a net moment of 1.0 μB per formula unit, has a gap that is 0.11 eV narrower.", "Without a U, the gap in r²SCAN of a compound with moments on an open d shell can be several times too narrow."]}, "run_times": {"this_property": ["r²SCAN relaxation in a fixed cell, 7 runs (20 atoms, 180 k-points, spin-polarised): from 43 s (1 step) to 96 s (5 steps) on 16 vCPUs (AMD EPYC), summing to 8.8 min.", "r²SCAN single point with band energies, 3 runs (20 atoms, 180 k-points, bands at 53 k-points, spin-polarised): 29 to 44 s each on 16 vCPUs (AMD EPYC), summing to 1.8 min.", "Together these used 2.8 vCPU-hours."]}}